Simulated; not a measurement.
{"formula": "SiP", "space_group": "Cmc2_1", "property": "point defect", "of": {"defect": "interstitial H"}, "method": {"name": "r²SCAN+rVV10 supercell at one k-point, searched from several starting structures in PBEsol, corrected for its size, and set against HSE06's band edges", "program": "VASP 6.6.1, with our DFT code for the band edges and the permittivity, and pydefect 0.10.1 for the correction", "known_error": "Hydrogen's levels were 0.07 eV from measured ones on average in eight semiconductors; formation energies were 0.5 eV off for Schottky and Frenkel pairs, nearly all in halides, and a like calculation of neutral oxygen vacancies was 0.8 eV off."}, "notes": ["Charges from +1 to −1 were calculated, in a supercell of 72 atoms whose images lie 10.6 Å apart. There, at one mean-value k-point, away from Γ, VASP relaxed 14 defect structures with PBEsol, and then, with r²SCAN+rVV10, the best at each charge that the defect held. A relaxation stops, often at its first step in the second functional, once it is predicted to gain under 4 meV more in the first or 8 meV in the second, and that gain is counted. One that runs out of steps may have up to 50 meV left. The size correction (after Kumagai and Oba) uses a static permittivity of 6.8 to 10.8 by axis.", "H₂ is taken as no richer than at 1000 K and 1 bar, and all else is at 0 K.", "Only its likeliest places were calculated, so a lower one may have been missed. Only the nearest neighbours are listed, so longer bonds may be left out.", "The remaining notes are on the crystal's structure and ground state.", "The gap in r²SCAN+rVV10 is typically 20 to 30% too narrow, by our tests."], "values": {"host_band_gap_eV": 1.87, "stable_charges": [1, -1], "transition_levels": [{"charges": "+1/-1", "above_valence_band_eV": 1.29, "below_conduction_band_eV": 0.58}], "formation_energy_with_fermi_level_at_valence_band_top_eV": {"+1": 0.38, "-1": 2.96}, "formation_energy_with_fermi_level_in_mid_gap_eV": 1.31, "growth_for_these_energies": {"favours_the_defect": "most", "chemical_potentials_from_elements_at_0_K_eV": {"H": -0.71}, "in_equilibrium_with": ["H₂ gas at 1000 K and 1 bar"]}}, "structure": {"cell": {"a": 3.518, "b": 20.508, "c": 13.829}, "sites": [["Si", "4a", 0, 0.0599, 0], ["Si", "4a", 0, 0.1707, 0.0416], ["Si", "4a", 0, 0.202, 0.6129], ["Si", "4a", 0, 0.205, 0.4438], ["Si", "4a", 0, 0.4326, 0.9288], ["Si", "4a", 0, 0.4356, 0.0981], ["P", "4a", 0, 0.0004, 0.6401], ["P", "4a", 0, 0.1138, 0.3521], ["P", "4a", 0, 0.2311, 0.9018], ["P", "4a", 0, 0.3106, 0.6423], ["P", "4a", 0, 0.3444, 0.1897], ["P", "4a", 0, 0.4589, 0.3993]], "relaxed_in": "r²SCAN+rVV10", "starting_structure": "a measured one from the Crystallography Open Database"}, "ground_state": {"method": "r²SCAN+rVV10", "program": "our DFT code", "energy_above_hull_meV_per_atom": 0, "magnetic_order": "none"}, "notes_on_the_results": {"notes": ["Aligned by the mean electrostatic potential, HSE06's valence-band top lies 0.28 eV below r²SCAN+rVV10's, and its conduction-band bottom 0.16 eV above r²SCAN+rVV10's, whose gap is 1.43 eV with the supercell's settings. Unless it is said below, a deep level stays put while those edges move, so its depth changes by that edge's shift.", "The level (+1/−1) takes more than one electron at once (negative U), and there the charge 0 lies 0.49 eV higher by a hydrogen-like estimate.", "At a charge of +1, it has 1 P at 1.43 Å. At a charge of −1, it has 3 Si at 1.78 to 2.04 Å."]}, "run_times": {"this_property": ["Our DFT code, r²SCAN single point (24 atoms, 20 k-points): 20 s on 4 vCPUs (AMD EPYC).", "Our DFT code, r²SCAN single point (24 atoms, 135 k-points): 18 s on 16 vCPUs (AMD EPYC).", "Our DFT code, r²SCAN single point with band energies, 3 runs (24 atoms, 20 k-points): from 9 s (bands at 15 k-points) to 26 s (bands at 67 k-points) on 16 vCPUs (AMD EPYC), summing to 50 s.", "Our DFT code, HSE06 single point with band energies (24 atoms, 40 k-points, bands at 5 k-points): 3.5 min on 32 vCPUs (AMD EPYC).", "Our DFT code, r²SCAN single point with band energies (24 atoms, 81 k-points, bands at 4 k-points): 11 s on 16 vCPUs (AMD EPYC).", "Our DFT code, r²SCAN DFPT Γ-point phonons, permittivity and Born charges with their ground state (24 atoms, 40 k-points, further k-points of its own for the field's response): 2.0 min on 16 vCPUs (AMD EPYC).", "pydefect, finite-size charge corrections, 14 runs: 2 to 3 s each on 4 vCPUs (AMD EPYC), summing to 30 s.", "Its runs, timed or not, include those on the perfect crystal, and any on an element, but not those behind its hull of competing phases."]}}